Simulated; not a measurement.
{"formula": "Sr2(C2HO4)2(C2O4)·2H2O", "space_group": "P2_1/c", "property": "band gap", "method": {"name": "HSE06, without phonons or spin–orbit coupling, but for the values that name the coupling", "program": "dft", "known_error": "In our tests on crystals other than halides to which it gave 4 to 6 eV, HSE06 missed 14 measured band gaps by 0.4 eV on average, nearly always too narrow, and 28 edges of absorption by as much, either way."}, "notes": ["HSE06's band edges were sought on its k-mesh, at points where the ground state's bands lie at or near their edges, and where its own levels pointed to a narrower gap. So a place that symmetry doesn't fix is usually taken from those bands, and is only rough.", "Coordinates of k are in the reciprocal axes of the conventional cell."], "structure": {"cell": {"a": 5.711, "b": 16.817, "c": 7.912, "beta": 127.99}, "sites": [["Sr", "4e", 0.1476, 0.0818, 0.3795], ["H", "4e", 0.1712, 0.6037, 0.8697], ["H", "4e", 0.2438, 0.5695, 0.7167], ["H", "4e", 0.3508, 0.7463, 0.3559], ["C", "4e", 0.0599, 0.2381, 0.633], ["C", "4e", 0.3192, 0.2212, 0.1531], ["C", "4e", 0.4905, 0.518, 0.5859], ["O", "4e", 0.01, 0.1671, 0.5785], ["O", "4e", 0.0754, 0.7182, 0.3232], ["O", "4e", 0.2565, 0.5554, 0.5166], ["O", "4e", 0.2846, 0.5635, 0.8575], ["O", "4e", 0.2925, 0.0073, 0.7209], ["O", "4e", 0.3733, 0.1508, 0.1956], ["O", "4e", 0.4661, 0.2291, 0.6219]], "relaxed_in": "r²SCAN+rVV10", "starting_structure": "a measured one, of the deuterated compound, from the Crystallography Open Database"}, "values": {"band_gap_eV": 4.56, "gap_type": "indirect", "valence_top_at": "zone-boundary point k = (0, 0.5, 0.5)", "conduction_bottom_at": "Γ", "least_direct_gap_eV": 4.71, "least_direct_gap_at": "near k = (0.02, 0.07, 0.24)", "band_gap_with_spin_orbit_eV": 4.56}, "ground_state": {"method": "r²SCAN+rVV10", "program": "dft", "energy_above_hull_meV_per_atom": 53, "band_gap_eV": 3.21, "magnetic_order": "none"}, "notes_on_the_results": {"notes": ["Spin–orbit coupling doesn't change the gap in r²SCAN on this structure, and so is taken not to change HSE06's."]}, "run_times": {"this_property": ["HSE06 single point with band energies (56 atoms, 10 k-points, bands at 8 k-points): 44 s on 16 vCPUs (AMD EPYC).", "r²SCAN single point, 2 runs (56 atoms): 9 s (16 k-points) and 19 s (72 k-points) on 16 vCPUs (AMD EPYC).", "r²SCAN single point with band energies, 3 runs (56 atoms, 16 k-points): from 14 s (bands at 17 k-points) to 26 s (bands at 54 k-points) on 16 vCPUs (AMD EPYC), summing to 56 s.", "r²SCAN+SOC single point with band energies (56 atoms, 16 k-points, with a search for the band edges over many further k-points): 32 s on 16 vCPUs (AMD EPYC).", "Together these used 43 vCPU-minutes.", "Of these, the runs added for a study of the band edges with spin–orbit coupling (methods run: r²SCAN, r²SCAN+SOC) used 31 vCPU-minutes.", "A calculation may also rest on runs that weren't added for it."]}}